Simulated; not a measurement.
{"formula": "BaCaAu2", "space_group": "P6_3/mmc", "property": "plasma frequency and Fermi velocity", "method": {"name": "r²SCAN", "program": "The DFT code and BoltzTraP2 26.3.1", "known_error": "In our tests on 28 metals, its plasma frequencies missed the measured ones by 13% in the median and were mostly too high, most of all in the magnets Fe and FeSn, at 1.7 and 2.6 times the measured."}, "notes": ["BoltzTraP2 interpolated the bands from 490 irreducible k-points. The sums over the Fermi surface are at 300 K, without spin–orbit coupling. The plasma frequency is Drude's, unscreened. All electrons are taken to have one mean free path λ, which isn't calculated. Correlations that make electrons heavier are left out."], "values": {"plasma_frequency_eV": 3.29, "rms_fermi_velocity_1e5_m_per_s": 5.64, "resistivity_times_mean_free_path_1e-16_ohm_m2": 26.3, "lowest_plasma_frequency_eV": 2.85, "highest_plasma_frequency_eV": 3.49, "resistivity_times_mean_free_path_along_best_axis_1e-16_ohm_m2": 23.4, "resistivity_times_mean_free_path_along_worst_axis_1e-16_ohm_m2": 35.1}, "structure": {"cell": {"a": 5.04, "c": 10.969}, "sites": [["Ba", "2c", "1/3", "2/3", 0.25], ["Ca", "2a", 0, 0, 0], ["Au", "4f", "1/3", "2/3", 0.5643]], "relaxed_in": "r²SCAN", "starting_structure": "a calculated one from the Alexandria database"}, "ground_state": {"method": "r²SCAN", "program": "dft", "energy_above_hull_meV_per_atom": 77, "magnetic_order": "none"}, "notes_on_the_results": {"notes": ["The plasma frequency is 3.49 eV in the ab plane and 2.85 along c, with a root mean square of 3.29. On their own k-mesh, these sums have 0.39 states per eV and atom at the Fermi level.", "The resistivity times λ is 23.4 × 10⁻¹⁶ Ω m² in the ab plane and 35.1 along c, with a harmonic mean of 26.3."]}, "run_times": {"this_property": ["r²SCAN single point with band energies, 2 runs (8 atoms, 256 k-points): 27 s (bands at 84 k-points) and 34 s (bands at 36 k-points) on 4 vCPUs (Intel Xeon).", "r²SCAN single point with band energies, 5 runs (8 atoms, 256 k-points): from 12 s (bands at 185 k-points) to 34 s (bands at 320 k-points) on 16 vCPUs (Intel Xeon), summing to 98 s.", "BoltzTraP2, band interpolation and Boltzmann transport, 4 runs (8 atoms): from 4 s (5 bands, 185 irreducible k-points) to 8 s (5 bands, 490 irreducible k-points) on 4 vCPUs (Intel Xeon), summing to 26 s.", "Together these used 32 vCPU-minutes."]}}